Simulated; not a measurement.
{"material": "amorphous SiO₂/largely crystalline HfO₂ with an oxide layer of 75% Y and 25% Nb", "family": "dipole layers between amorphous silica and largely crystalline hafnia", "design": {"dopant": "Nb", "codopant": "Y", "share": 75}, "added_cations_1e14_per_cm2": {"Nb": 1.81, "Y": 5.44}, "method": "Learned potentials made this structure. NEP89 quenched the two films, and PET-MAD relaxed them, and then, with every mass set to 25 u, melted the middle of the stack at 5000 K, held it at 3200 K for 4.5 ps, cooled it to 1400 K in 9 ps and then to 100 K, and relaxed it. r²SCAN at 500 eV (PAW, Γ point, dipole correction) then relaxed it for up to 12 steps, towards 0.12 eV/Å. Atoms tagged 0 stayed where the potentials put them, and those tagged 2 moved as one body. The undoped stacks' and crystalline oxides' values were calculated beforehand in the DFT code, with the same PAW files. A threshold shift is the vacuum step of a blank, which is the same stack with a layer of HfO₂, less this stack's.", "check_against_measurements": "This method missed its check: for six elements, differences between mean shifts were 0.32 V off, where 0.25 was allowed and predicting no change gives 0.44. That supports a large change's direction, and not its size. The other quantities are unchecked. No measured shift was compared for Nb. Measured with Y alone, in other stacks: −0.14 V for 0.1 nm of its oxide, and −0.22 V for 0.7 nm (Zheng et al., IEEE Transactions on Electron Devices, 2022).", "limits": "There is no silicon channel, gate metal or fixed charge, and the layer was put at the interface by hand. The potentials have no explicit long-range electrostatics. PET-MAD's energies favour large dipoles more than r²SCAN's do, so it probably exaggerates differences between layers. The slab's free faces can set its gap. The melt's height is fixed by an assumed volume for each oxide, which the added thickness mostly repeats.", "note": "This is one small glass. Its step scatters from glass to glass by 0.6 to 1.2 V, depending on the layer, so only the mean of many is a prediction. A state's shares are as the DFT code divides it among the atoms, and another division would give other shares.", "zero_of_the_shifts": "The blank only adds HfO₂ to HfO₂, which should shift nothing, yet its vacuum step lies 0.26 ± 0.05 V from that of the stack with no layer, for an unknown cause. So the zero of these shifts is unsure by about that much, and those from the blank were mostly more negative than the measured ones.", "threshold_shift_of_all_cells_V": {"mean": -0.374, "standard_error": 0.071, "cells": 128, "mean_from_the_stack_with_no_layer": -0.109}, "r2SCAN": {"vacuum_step_hafnia_less_silica_eV": -0.464, "slab_gap_eV": 3.424, "highest_filled_state_shares": {"Si": 0.0, "O": 0.96, "Hf": 0.04, "Y": 0.0, "Nb": 0.0}, "lowest_empty_state_shares": {"Si": 0.01, "O": 0.36, "Hf": 0.09, "Y": 0.02, "Nb": 0.52}, "threshold_shift_V": -1.453, "largest_force_left_eV_per_angstrom": 0.104, "dopants": {"Nb": {"effective_coordination_number": 4.58, "oxygen_bond_angstrom": 1.904, "share_of_its_oxygens_on_Si": 0.1, "share_of_its_oxygens_on_Hf": 0.9}, "Y": {"effective_coordination_number": 5.54, "oxygen_bond_angstrom": 2.257, "share_of_its_oxygens_on_Si": 0.26, "share_of_its_oxygens_on_Hf": 0.78}}, "Si_O_Si_bridges": 44, "oxygens_on_one_Si": 9, "O_O_bonds": 0}, "structure_from_the_learned_potentials": {"cell_angstrom": [10.5, 10.5, 29.0], "elements": "Si Si O O Si O Si O O O O O Si O O O Si O O O O Si O O Si O O O O O Si O O O O O O Si O O Si O O O Si O O O O O O Si O Si O O O Si O Si Si O Si Si Si Si Si O Si O Si O O O O Hf O Hf O O Hf O O Hf Hf Hf O Hf Hf O Hf O O O O O O O O Hf Hf O O O Hf Hf O Hf O O O O O Hf O O Hf Hf O O O Hf O O O O O Hf O O O Hf Hf O O O O Hf Hf Hf O O O O O O O Y O O O Y O O Nb Y O O O O Y O Y Y O Nb", "tags": "1110110010101001010011110011100110001110111001110010000001111010000001102221222211111211211112222121222122122211211222111121112111222122112121211111111111111111111111", "positions_angstrom": [[10.359, 10.176, 15.325], [0.442, 3.193, 11.8], [9.91, 7.574, 9.821], [8.092, 8.083, 7.619], [0.108, 2.404, 8.893], [10.199, 5.576, 14.27], [3.524, 4.917, 7.644], [3.116, 3.634, 6.7], [2.089, 8.592, 9.76], [4.098, 6.416, 5.152], [4.184, 3.128, 11.139], [0.769, 2.7, 5.723], [0.78, 8.07, 10.583], [2.774, 8.664, 6.122], [2.64, 6.227, 7.285], [7.81, 1.657, 9.474], [5.498, 5.743, 5.785], [0.053, 3.333, 10.23], [1.29, 6.825, 5.197], [4.812, 10.078, 5.716], [4.71, 8.516, 9.93], [4.305, 4.583, 10.483], [9.803, 3.306, 12.894], [3.576, 0.306, 10.587], [6.309, 0.128, 5.911], [5.06, 5.32, 7.291], [5.791, 8.964, 12.305], [9.46, 8.847, 14.969], [3.329, 4.624, 9.199], [6.863, 2.955, 7.354], [2.055, 2.389, 6.679], [5.287, 1.769, 9.361], [1.082, 9.887, 14.274], [10.346, 6.828, 7.538], [1.585, 2.335, 8.238], [8.13, 5.674, 8.632], [7.766, 6.405, 15.362], [7.539, 0.68, 10.734], [4.133, 1.288, 12.654], [6.619, 6.899, 5.728], [10.41, 0.457, 11.096], [10.438, 0.873, 9.526], [6.895, 7.204, 10.473], [3.594, 10.123, 8.151], [2.75, 7.057, 5.891], [8.093, 5.069, 11.29], [5.811, 4.893, 10.0], [7.131, 9.718, 10.2], [6.418, 1.572, 5.151], [9.166, 7.465, 5.297], [8.886, 0.64, 11.64], [3.431, 10.082, 6.545], [10.021, 4.987, 5.786], [7.791, 7.989, 6.011], [2.642, 0.963, 6.181], [6.151, 4.342, 5.177], [6.517, 0.387, 7.496], [2.308, 5.717, 12.371], [0.353, 9.994, 16.871], [3.466, 9.504, 9.617], [4.651, 1.572, 10.951], [9.66, 3.036, 7.706], [7.246, 5.648, 10.09], [9.029, 7.041, 8.458], [10.364, 6.546, 5.927], [6.956, 3.012, 5.721], [6.589, 1.735, 8.381], [8.534, 3.008, 5.324], [9.867, 3.431, 6.132], [0.934, 1.512, 11.935], [6.106, 8.57, 10.758], [7.341, 9.453, 5.458], [5.943, 7.418, 23.843], [8.335, 9.167, 21.835], [3.135, 0.417, 23.79], [7.723, 8.31, 15.99], [5.614, 2.168, 22.032], [9.752, 0.414, 22.321], [5.942, 0.418, 23.843], [3.086, 9.168, 21.833], [2.637, 5.496, 16.195], [6.84, 9.891, 14.943], [3.659, 6.212, 17.8], [3.385, 2.237, 19.558], [0.146, 4.016, 18.53], [7.086, 9.167, 23.42], [9.381, 4.215, 20.081], [7.805, 4.813, 16.704], [4.501, 7.418, 22.316], [5.489, 1.575, 15.358], [3.156, 9.327, 19.807], [1.182, 5.886, 18.93], [6.359, 3.308, 17.149], [5.614, 5.667, 22.03], [3.085, 2.168, 21.834], [0.693, 0.414, 23.846], [3.085, 5.671, 21.834], [4.388, 0.458, 20.235], [8.383, 3.918, 23.795], [8.208, 5.942, 19.752], [1.838, 5.664, 23.421], [5.942, 3.918, 23.844], [0.363, 9.166, 22.033], [1.785, 3.584, 19.787], [7.088, 5.667, 23.421], [1.838, 2.165, 23.421], [9.128, 3.314, 17.119], [7.087, 2.166, 23.421], [0.693, 3.915, 23.849], [3.133, 3.917, 23.789], [9.321, 5.719, 17.914], [3.964, 7.274, 20.146], [8.335, 2.168, 21.836], [5.542, 0.023, 13.519], [8.823, 8.346, 17.677], [3.135, 7.418, 23.792], [9.75, 7.415, 22.321], [4.502, 3.918, 22.317], [4.009, 1.366, 17.652], [9.523, 7.422, 20.057], [5.887, 7.957, 16.687], [2.996, 5.304, 19.647], [0.363, 5.665, 22.034], [3.886, 10.072, 14.553], [1.891, 2.19, 14.728], [6.777, 7.555, 19.838], [0.362, 2.166, 22.036], [2.442, 0.78, 13.65], [4.401, 3.904, 20.24], [7.102, 0.008, 17.61], [0.694, 7.415, 23.846], [1.839, 9.164, 23.42], [9.75, 3.915, 22.322], [4.386, 9.02, 18.343], [8.384, 7.418, 23.795], [8.384, 0.416, 23.793], [9.621, 0.196, 19.896], [5.335, 7.176, 18.445], [4.502, 0.419, 22.318], [0.175, 7.428, 18.077], [5.613, 9.168, 22.03], [6.728, 5.594, 18.279], [8.335, 5.669, 21.836], [0.507, 1.998, 18.059], [3.71, 5.683, 11.556], [0.36, 9.433, 11.422], [1.266, 7.142, 16.338], [0.635, 7.437, 14.265], [2.006, 0.622, 19.718], [1.15, 4.349, 16.616], [4.063, 4.282, 15.412], [7.642, 1.617, 16.177], [7.924, 3.65, 14.952], [1.35, 8.823, 18.967], [0.49, 0.3, 18.656], [10.46, 3.243, 15.121], [6.253, 1.169, 11.661], [1.279, 6.972, 11.771], [1.615, 4.264, 12.121], [2.453, 6.115, 13.949], [8.372, 5.043, 13.39], [9.59, 1.079, 15.192], [7.866, 9.382, 19.492], [5.05, 10.13, 16.65], [3.509, 3.762, 17.944], [4.631, 2.931, 16.583]]}, "structure_after_r2SCAN": {"cell_angstrom": [10.5, 10.5, 29.0], "elements": "Si Si O O Si O Si O O O O O Si O O O Si O O O O Si O O Si O O O O O Si O O O O O O Si O O Si O O O Si O O O O O O Si O Si O O O Si O Si Si O Si Si Si Si Si O Si O Si O O O O Hf O Hf O O Hf O O Hf Hf Hf O Hf Hf O Hf O O O O O O O O Hf Hf O O O Hf Hf O Hf O O O O O Hf O O Hf Hf O O O Hf O O O O O Hf O O O Hf Hf O O O O Hf Hf Hf O O O O O O O Y O O O Y O O Nb Y O O O O Y O Y Y O Nb", "tags": "1110110010101001010011110011100110001110111001110010000001111010000001102221222211111211211112222121222122122211211222111121112111222122112121211111111111111111111111", "positions_angstrom": [[10.099, 10.176, 15.116], [0.407, 3.224, 11.756], [9.893, 7.611, 9.79], [8.092, 8.083, 7.619], [0.106, 2.412, 8.881], [9.971, 5.759, 13.983], [3.524, 4.917, 7.644], [3.116, 3.634, 6.7], [2.114, 8.572, 9.699], [4.098, 6.416, 5.152], [4.224, 3.157, 11.095], [0.769, 2.7, 5.723], [0.79, 8.084, 10.508], [2.774, 8.664, 6.122], [2.64, 6.227, 7.285], [7.788, 1.628, 9.481], [5.498, 5.743, 5.785], [0.04, 3.366, 10.187], [1.29, 6.825, 5.197], [4.812, 10.078, 5.716], [4.752, 8.45, 9.867], [4.266, 4.613, 10.449], [9.762, 3.312, 12.836], [3.622, 0.242, 10.564], [6.309, 0.128, 5.911], [5.06, 5.32, 7.291], [5.747, 8.906, 12.283], [9.242, 8.842, 14.704], [3.262, 4.618, 9.185], [6.863, 2.955, 7.354], [2.055, 2.389, 6.679], [5.264, 1.776, 9.324], [0.862, 9.987, 14.096], [10.346, 6.828, 7.538], [1.585, 2.335, 8.238], [8.13, 5.674, 8.632], [7.419, 6.356, 15.086], [7.512, 0.642, 10.733], [4.018, 1.34, 12.573], [6.619, 6.899, 5.728], [10.385, 0.461, 11.061], [10.404, 0.886, 9.495], [6.957, 7.149, 10.56], [3.594, 10.123, 8.151], [2.75, 7.057, 5.891], [7.997, 4.813, 11.139], [5.718, 4.993, 9.886], [7.127, 9.673, 10.203], [6.418, 1.572, 5.151], [9.166, 7.465, 5.297], [8.867, 0.605, 11.627], [3.431, 10.082, 6.545], [10.021, 4.987, 5.786], [7.791, 7.989, 6.011], [2.642, 0.963, 6.181], [6.151, 4.342, 5.177], [6.517, 0.387, 7.496], [2.259, 5.734, 12.309], [0.087, 9.955, 16.659], [3.504, 9.451, 9.591], [4.62, 1.58, 10.909], [9.66, 3.036, 7.706], [7.208, 5.602, 10.039], [9.029, 7.041, 8.458], [10.364, 6.546, 5.927], [6.956, 3.012, 5.721], [6.589, 1.735, 8.381], [8.534, 3.008, 5.324], [9.867, 3.431, 6.132], [0.897, 1.539, 11.878], [6.117, 8.51, 10.758], [7.341, 9.453, 5.458], [5.602, 7.602, 23.554], [7.994, 9.351, 21.547], [2.794, 0.602, 23.502], [7.487, 8.26, 15.684], [5.273, 2.352, 21.744], [9.411, 0.598, 22.033], [5.601, 0.603, 23.555], [2.745, 9.353, 21.545], [2.395, 5.476, 16.069], [6.691, 9.972, 14.849], [3.41, 6.233, 17.652], [3.082, 2.397, 19.201], [-0.168, 4.125, 18.278], [6.746, 9.351, 23.132], [9.08, 4.38, 19.831], [7.507, 4.851, 16.502], [4.16, 7.602, 22.028], [5.281, 1.589, 15.066], [2.841, 9.495, 19.522], [0.848, 6.031, 18.687], [5.998, 3.418, 16.822], [5.273, 5.851, 21.742], [2.744, 2.353, 21.546], [0.352, 0.599, 23.558], [2.744, 5.855, 21.546], [4.068, 0.615, 19.927], [8.042, 4.103, 23.507], [7.911, 6.092, 19.474], [1.498, 5.849, 23.133], [5.601, 4.103, 23.556], [0.022, 9.351, 21.745], [1.484, 3.721, 19.46], [6.747, 5.851, 23.133], [1.497, 2.35, 23.133], [8.774, 3.341, 17.021], [6.746, 2.351, 23.133], [0.352, 4.1, 23.561], [2.793, 4.102, 23.501], [9.019, 5.838, 17.635], [3.66, 7.466, 19.911], [7.994, 2.353, 21.548], [5.388, 0.029, 13.424], [8.502, 8.44, 17.374], [2.794, 7.602, 23.504], [9.41, 7.6, 22.033], [4.161, 4.103, 22.029], [3.757, 1.47, 17.372], [9.201, 7.594, 19.767], [5.7, 8.073, 16.527], [2.616, 5.518, 19.48], [0.022, 5.85, 21.746], [3.715, 10.028, 14.394], [1.824, 2.199, 14.722], [6.467, 7.689, 19.59], [0.021, 2.35, 21.748], [2.317, 0.816, 13.578], [4.03, 4.09, 19.892], [6.746, 0.234, 17.564], [0.354, 7.6, 23.558], [1.498, 9.349, 23.132], [9.41, 4.1, 22.034], [3.928, 9.036, 17.985], [8.043, 7.602, 23.507], [8.043, 0.6, 23.505], [9.32, 0.394, 19.61], [5.038, 7.277, 18.228], [4.161, 0.603, 22.03], [-0.107, 7.584, 17.798], [5.272, 9.353, 21.742], [6.427, 5.684, 18.045], [7.994, 5.854, 21.548], [0.272, 2.091, 17.646], [3.686, 5.699, 11.535], [0.386, 9.448, 11.347], [1.066, 7.203, 16.158], [0.521, 7.51, 14.07], [1.702, 0.798, 19.416], [0.745, 4.5, 16.371], [3.832, 4.403, 15.073], [7.382, 1.676, 16.045], [7.808, 3.634, 14.785], [1.006, 8.972, 18.785], [0.195, 0.435, 18.381], [10.227, 3.163, 15.038], [6.205, 1.141, 11.63], [1.265, 6.969, 11.652], [1.604, 4.263, 12.069], [2.318, 6.174, 13.862], [8.182, 5.041, 13.232], [9.322, 1.074, 15.036], [7.582, 9.512, 19.248], [4.842, 10.214, 16.511], [3.067, 3.797, 17.421], [4.314, 2.976, 16.168]]}, "run_times": ["melt and quench of 2 cells with the learned potential PET-MAD, 64 runs (166 atoms): 2,129 to 5,341 s each on 4 vCPUs (AMD EPYC, Intel Xeon).", "r²SCAN relaxation, 128 runs (166 atoms): 112 to 781 s each on 16 vCPUs (AMD EPYC, Intel Xeon).", "HSE06 single point, 4 runs (166 atoms): 390 to 720 s each on 16 vCPUs (AMD EPYC, Intel Xeon)."]}